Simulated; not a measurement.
{"formula": "NdCdTl", "space_group": "P6_3/mmc", "property": "magnetic moments under pressure", "method": {"name": "r²SCAN, from cells of slightly less and more volume with the shape and atoms relaxed, at 0 K", "program": "our DFT code", "known_error": "In our tests of r²SCAN on three strongly magnetic metals, the net moment's fall with pressure was within 12% of the measured one in two of them, but three times too small in YFe₂, and in 29 crystals whose d ln m/d ln V was 1 or more, another meta-GGA found no magnetic order in half, and typically differed by a factor of two in the rest; none of those tests used our PAW files with 4f in the core."}, "notes": ["The values leave out spin–orbit coupling.", "The remaining notes are on the crystal's structure and ground state.", "A real form can lie above another if it is made at high pressure or temperature. DFT can also misrank two forms, as r²SCAN puts rutile above anatase, and hcp Co above bcc.", "Nd is calculated as trivalent, with its 4f electrons held in the core, so their moment and levels are left out. Its PAW file is pslibrary's, regenerated with an added f projector that was set by agreement with VASP.", "The ground state's values with spin–orbit coupling are our DFT code's without it, plus the changes that VASP finds in r²SCAN, since our DFT code can't add it with our PAW files that hold 4f electrons in the core."], "caution": "The crystal's structure or ground state is in some doubt; see the notes after the results.", "values": {"log_moment_slope_with_log_volume": -2.43, "hydrostatic_bulk_modulus_GPa": 56.8}, "structure": {"cell": {"a": 4.952, "c": 7.584}, "sites": [["Nd", "2a", 0, 0, 0], ["Cd", "2c", "1/3", "2/3", 0.25], ["Tl", "2d", "1/3", "2/3", 0.75]], "relaxed_in": "r²SCAN", "starting_structure": "a calculated one from the Materials Project"}, "ground_state": {"method": "r²SCAN", "program": "our DFT code", "energy_above_hull_meV_per_atom": 54, "magnetic_order_without_4f_moments": "ferromagnetic", "kind_of_order_is_decided_in_this_method": false}, "notes_on_the_results": {"notes": ["With 2% less and more volume (steps of 0.02 in ln V), and the shape and atoms relaxed, in the same magnetic order, the pressure changes by +1.19 and −1.08 GPa, which is a bulk modulus of 56.8 GPa. Each 1% of volume changes a by 0.21% and c by 0.59%.", "The integral of the spin density's size, which is 0.10 μB per atom, changes by +4.49% when squeezed and by −5.22% when stretched, so d ln m/d ln V is −2.43. The net moment changes by +0.016 and −0.018 μB per formula unit.", "The remaining notes are on the crystal's structure and ground state.", "The crystal lies 54 meV per atom above another structure of this formula, one from OQMD in space group P6_3mc.", "The magnetic order is undecided, since a rougher run with opposed spins, which are slight within the atomic spheres, ended near or below parallel spins and wasn't followed up. DFT often gives a metal weak moments, outside its 4f shells, that the real one lacks, so this one's may not be real. In the real crystal, ordered 4f spins can induce such weak moments, and set their order."]}, "run_times": {"this_property": ["Our DFT code, r²SCAN relaxation in a fixed cell, 5 runs (6 atoms, 700 k-points, spin-polarised, 1 step): 10 to 25 s each on 16 vCPUs (Intel Xeon), summing to 85 s."]}}